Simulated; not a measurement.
{"formula": "YSeS", "space_group": "Immm", "property": "elastic stiffness", "method": {"name": "r²SCAN, from the stresses under small strains with the atoms relaxed, at 0 K", "program": "dft", "known_error": "In our tests of r²SCAN on semiconductors and insulators without moments, the bulk modulus was typically 6% from the measured one (167 crystals), and the shear modulus 4%, mostly too high (57)."}, "caution": "Some of these results are doubtful; see the notes after them.", "values": {"bulk_modulus_GPa": null, "shear_modulus_GPa": null, "young_modulus_GPa": null, "poisson_ratio": null, "elastically_stable": null, "elastic_constants_GPa": null, "density_g_per_cm3": 4.61}, "structure": {"cell": {"a": 4.036, "b": 5.431, "c": 13.13}, "sites": [["Y", "4i", 0, 0, 0.3449], ["Se", "4g", 0, 0.2801, 0], ["S", "4j", 0.5, 0, 0.2116]], "relaxed_in": "r²SCAN", "starting_structure": "a calculated one from the Alexandria database"}, "ground_state": {"method": "r²SCAN", "program": "dft", "energy_above_hull_meV_per_atom": 16, "magnetic_order": "none"}, "notes_on_the_results": {"notes": ["A strain of about 1% moves atoms by up to 0.28 Å, and that cell ends about 16 meV per atom below the relaxed crystal. So the crystal is unstable, or only a small barrier keeps it from a lower structure, and there are no reliable elastic constants. Atoms of the site Se move furthest, one of them roughly along a, under the strain ε₃ = +1%, ε₆ = −1.5% (x along a and y in the plane of a and b).", "A linear fit to the stresses all the same gives, in GPa, C₁₁ = 114, C₁₂ = 27.3, C₁₃ = 31.4, C₂₂ = 117, C₂₃ = 33.3, C₃₃ = 92.7, C₄₄ = 24.9, C₅₅ = 39.4, C₆₆ = 0.2 (atoms relaxed under strains of about 1%, x along a and y in the plane of a and b). Hill's mean of those gives a bulk modulus of 56.3 GPa and a shear modulus of 14.8 GPa. These numbers may be far off, and don't count as results.", "That fit includes the lower structure's stress, so its numbers aren't this crystal's.", "The remaining notes are on the crystal's structure and ground state.", "An estimate puts this formula's other structure higher. It rests on a stored DFT result in the DFT code's r²SCAN+rVV10, shifted by a fit to the scale of the DFT code's r²SCAN. Only the shift depends on a structure that a learned potential relaxed.", "At its size, the gap in r²SCAN is typically 20 to 40% too narrow, by our tests, and can be under half the real one."]}, "run_times": {"this_property": ["r²SCAN relaxation in a fixed cell for the elastic constants, 6 runs (6 atoms, 432 k-points): from 15 s (5 steps) to 31 s (6 steps) on 16 vCPUs (AMD EPYC), summing to 2.4 min."]}}